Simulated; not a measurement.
{"formula": "AgBiO2", "space_group": "P6_3/mmc", "property": "relaxed structure and formation energy", "method": {"name": "r²SCAN", "program": "dft", "known_error": "On oxides and halides in our tests, it missed measured formation enthalpies by 0.07 eV per atom and volumes by 1% on average. Its competing phases and elements may have used any of our builds. Put on one zero, their energies agreed within 0.13 meV per atom in nine of ten, but about one magnetic run in fifty ended in another state."}, "notes": ["A learned potential took the relaxation's first steps, and DFT finished it. No distortion of lower symmetry was looked for, except any that an order of spins or orbitals brings, so the crystal may be unstable against one.", "The values with spin–orbit coupling rest on a further run, with no atom moved. All the others leave it out. In our tests on four compounds of Pb, formation energies lay 0.12 eV per atom below measured enthalpies on average without the coupling, and 0.03 below with it.", "The hull is built from a list of measured and predicted phases of these elements, in the same method. Most of those were relaxed by a learned potential and then loosely by DFT, which in a few left the potential's cell as it was.", "In our tests the cohesive energies of 22 transition metals missed by 0.4 eV per atom on average, and a compound carries its elements' errors in proportion.", "Without spin–orbit coupling, which lowers free atoms of Tl, Pb, Bi and Po, the cohesive energy is too high.", "The formation energy is relative to fcc Ag, rhombohedral Bi and O₂ molecules.", "r²SCAN puts Cu's and Ag's filled d levels too high, so such a compound's gap is typically 0.8 to 1.5 eV too narrow, and can close.", "With spin–orbit coupling a gap in r²SCAN is usually too narrow, so it needn't be nearer the real one than the gap without."], "values": {"formation_energy_eV_per_atom": -0.764, "energy_above_hull_meV_per_atom": 102, "cohesive_energy_eV_per_atom": 3.47, "band_gap_eV": 0.96, "gap_is_direct": false, "least_direct_gap_eV": 1.95, "density_g_per_cm3": 7.88, "volume_Å3_per_atom": 18.38, "magnetic_order": "none", "formation_energy_with_spin_orbit_eV_per_atom": -0.638, "band_gap_with_spin_orbit_eV": 0.6, "least_direct_gap_with_spin_orbit_eV": 1.76, "dimensions_of_bonding": 3, "is_polar": false, "nearest_neighbours_Å": {"Ag–O": 2.06, "Bi–O": 2.39}, "neighbours": {"Ag": "2 O at 2.06 Å (180° apart)", "Bi": "6 O at 2.39 Å [BiO₆ octahedron, angles 80 to 100°]", "O": "1 Ag at 2.06 Å and 3 Bi at 2.39 Å"}, "shortest_distances_of_other_pairs_Å": {"Ag–Ag": 3.65, "Bi–Bi": 3.65, "Ag–Bi": 3.82}, "lowest_mixture_of_other_formulas": [{"formula": "Bi2O3", "space_group": "P2_1/c", "share_of_atoms": 0.5, "formation_energy_eV_per_atom": -1.284, "structure_is_from": "the Materials Project"}, {"formula": "Ag5BiO4", "space_group": "P2_1/c", "share_of_atoms": 0.5, "formation_energy_eV_per_atom": -0.448, "structure_is_from": "the Materials Project"}], "energy_above_that_mixture_meV_per_atom": 102}, "structure": {"cell": {"a": 3.652, "c": 12.726}, "sites": [["Ag", "2c", "1/3", "2/3", 0.25], ["Bi", "2a", 0, 0, 0], ["O", "4f", "1/3", "2/3", 0.0882]], "relaxed_in": "r²SCAN", "before_relaxation": {"source": "a calculated one from the Alexandria database", "space_group": "P6_3/mmc", "cell": {"a": 3.685, "c": 12.896}, "sites": [["Ag", "2c", "1/3", "2/3", 0.25], ["Bi", "2a", 0, 0, 0], ["O", "4f", "1/3", "2/3", 0.0879]]}}, "notes_on_the_results": {"notes": ["Through its 6 O, Bi shares edges with 6 Bi. That count leaves out Ag.", "Another structure of this formula, one from the Materials Project in space group P2_1/m, lies 89 meV per atom below the crystal. That structure has a formation energy of −0.853 eV per atom and 17.9 Å³ per atom, and is listed with 8 atoms in its primitive cell. On its own mesh of k-points, that structure's gap is 1.7 eV in r²SCAN.", "No lower state came from starting with parallel or opposed spins.", "The band gap is indirect, from K to Γ. The least direct gap lies at a point near k = (0.37, 0, 0). Here k is in the reciprocal axes of the conventional cell."]}, "run_times": {"relaxation_and_ground_state": ["The learned potential PET-MAD, first guess at the structure, which DFT may not use (8 atoms): 12 s on 4 vCPUs (AMD EPYC).", "r²SCAN single point, 5 runs: from 5 s (8 atoms, 72 k-points, light settings) to 13 s (16 atoms, 36 k-points, spin-polarised, light settings) on 4 vCPUs (AMD EPYC), summing to 40 s.", "r²SCAN relaxation (8 atoms, 98 k-points, 4 steps): 8 s on 4 vCPUs (AMD EPYC).", "r²SCAN single point with band energies, 3 runs (8 atoms, 243 k-points): from 7 s (bands at 16 k-points) to 12 s (bands at 102 k-points) on 4 vCPUs (AMD EPYC), summing to 27 s.", "r²SCAN+SOC single point with band energies (8 atoms, 98 k-points, bands at 11 k-points): 15 s on 4 vCPUs (AMD EPYC).", "r²SCAN+SOC single point with band energies (8 atoms, 98 k-points, with a search for the band edges over many further k-points): 7 s on 16 vCPUs (AMD EPYC).", "Together these used 8.7 vCPU-minutes."]}}